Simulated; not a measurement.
{"formula": "CaMg4Ir", "space_group": "Pmma", "property": "optical response and colour of a metal", "method": {"name": "r²SCAN", "program": "dft", "known_error": "In our tests on 21 metals, its reflectance near 633 nm missed the measured one by 4 percentage points in the median, but by 19 to 28 in copper, TiN and AuAl₂, and in an earlier test by 38 in VN."}, "notes": ["The spectrum is that of independent particles, without local fields or spin–orbit coupling. The free electrons' damping isn't calculated, but taken as 0.1 eV. The transitions between bands are smeared by 0.1 eV, and their lifetimes, which would smooth peaks and dips, are left out.", "A reflectance is a flat surface's at normal incidence, and the colour is that of its mirror reflection in daylight. They and ε are means over polarisations. The film is free-standing and has that mean ε, and the sunlight is AM1.5G. The sphere is far smaller than the wavelength, and a value for a range is a mean over photon energy. The dip is the lowest clear local minimum from 390 to 750 nm, and its place is only rough.", "The lowest plasmon is taken as the first energy at which ε₁ rises through zero with an ε₂ under 2, or under 5 if that zero is sharp. The strongest peak of energy loss can lie far higher. Over 8 eV ε₁ often grazes zero, so the plasmon can be many eV wide, and another zero could have counted. Its energy hasn't been tested against measurement."], "values": {"unscreened_plasma_energy_of_free_electrons_eV": 3.9, "least_unscreened_plasma_energy_over_polarisations_eV": 3.09, "polarisation_of_plasmon_and_onset": "along a", "lowest_plasmon_eV": 10.24, "interband_onset_eV": null, "reflectance_percent": {"450 nm": 52, "550 nm": 58, "633 nm": 66, "650 nm": 67}, "permittivity_at_633_nm": {"ε1": -9.4, "ε2": 11}, "dip_in_reflectance": {"wavelength_nm": 480, "reflectance_percent": 52}, "interband_ε2": {"0.5 eV": 99, "0.75 eV": 55, "1 eV": 37, "1.25 eV": 28, "1.5 eV": 19, "2 eV": 10, "3 eV": 8.9, "5 eV": 3.7}, "plasmonic_quality_−ε1/ε2_at_633_nm": 0.85, "colour_CIELAB": {"L*": 81, "a*": 5, "b*": 6, "C*": 8}, "sunlight_absorbed_by_an_opaque_piece_percent": 32, "daylight_through_a_10_nm_film_percent": 39, "width_of_hyperbolic_range_eV": 0.0, "absorption_of_a_small_sphere_in_water_um2_per_um3": {"400 to 700 nm": 25, "700 to 1350 nm": 4.5}, "mean_interband_ε2_from_800_to_2500_nm": 43}, "structure": {"cell": {"a": 8.743, "b": 4.234, "c": 7.487}, "sites": [["Ca", "2e", 0.25, 0, 0.4099], ["Mg", "2a", 0, 0, 0], ["Mg", "2f", 0.25, 0.5, 0.038], ["Mg", "4j", 0.0743, 0.5, 0.6998], ["Ir", "2e", 0.25, 0, 0.8061]], "relaxed_in": "r²SCAN", "starting_structure": "a calculated one from the Alexandria database"}, "ground_state": {"method": "r²SCAN", "program": "dft", "energy_above_hull_meV_per_atom": 20, "magnetic_order": "none"}, "notes_on_the_results": {"notes": ["The free electrons' plasma energy is 3.90 eV (4.3 along a, 4.2 along b and 3.1 along c). The plasmon is given for light polarised along a, where the crystal conducts best. With the transitions between bands, the lowest plasmon lies at 10.24 eV, where that polarisation's ε₁ rises through zero and ε₂, with the free electrons' part, is 0.72.", "For light polarised along a, the ε₂ of the transitions between bands is already over 1 at 0.3 eV, the lowest energy that is looked at, so no onset is given. A clear window, in which it stays under 1 just above the plasmon, is looked for only where the plasmon lies under 5 eV.", "The absorption of a small sphere of it in water has no strong, clear peak between 0.5 and 5 eV, but rises to 135 μm² per μm³ by 5 eV. The sphere's plasmon needs ε₁ near −3.5 and a small ε₂.", "From 0.32 eV to 0.44 eV, ε₁ is negative for one polarisation and positive for another. But to count as hyperbolic it has to be larger in size than ε₂ in both, and no such range is 0.05 eV wide. Within that stretch it comes nearest at 0.37 eV, where ε is −100 + 145i along a, −81 + 110i along b and 14 + 135i along c."]}, "run_times": {"this_property": ["r²SCAN single point with independent-particle optics (12 atoms, 224 k-points, 98 empty bands, k·p interpolation between the k-points): 22 min on 16 vCPUs (AMD EPYC)."]}}